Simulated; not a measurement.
{"formula": "VP4", "space_group": "C2/c", "property": "magnetic ground state among collinear orders", "method": {"name": "r²SCAN", "program": "dft", "known_error": "On insulators without a U in our tests, it told rightly whether a magnet has a net moment or is an antiferromagnet in 124 of 135, missed measured ordered moments by 0.4 μB on average, and gave an order to 9 of 22 that really have none."}, "notes": ["The moments are spins alone, and a site's is that within a sphere whose radius is about 0.4 of its atom's shortest bond."], "caution": "Some of these results are doubtful; see the notes after them.", "structure": {"cell": {"a": 5.308, "b": 11.088, "c": 6.073, "beta": 112.02}, "sites": [["V", "4e", 0, 0.0677, 0.25], ["P", "8f", 0.2227, 0.4111, 0.3227], ["P", "8f", 0.223, 0.2705, 0.8136]], "relaxed_in": "r²SCAN", "starting_structure": "a measured one from the Crystallography Open Database"}, "values": {"magnetic_order": "antiferromagnetic", "kind_of_order_is_decided_in_this_method": true, "net_moment_μB_per_formula_unit": 0.0, "site_moments_μB": {"V": [1.62, -1.62]}, "list_of_orders": [{"order": "the ground state's order (spins opposed in all of the V–V pairs at 3.39 Å and none at 5.15 Å)", "energy_meV_per_magnetic_atom": -222}, {"order": "spins opposed in all of the V–V pairs at 3.39 Å and half at 5.15 Å", "energy_meV_per_magnetic_atom": -216}, {"order": "spins opposed in all of the V–V pairs at 3.39 Å and all at 5.15 Å", "energy_meV_per_magnetic_atom": -195}, {"order": "spins opposed in none of the V–V pairs at 3.39 Å and half at 5.15 Å (1.2 μB on V)", "energy_meV_per_magnetic_atom": -12.0}, {"order": "parallel spins (0.9 μB on V)", "energy_meV_per_magnetic_atom": 0}]}, "ground_state": {"method": "r²SCAN", "program": "dft", "energy_above_hull_meV_per_atom": 0}, "notes_on_the_results": {"notes": ["By their coarse meshes of k-points, the list's energies can be several meV off.", "Spins are opposed in all of the V–V pairs at 3.39 Å. The spins form alternating (1 0 −1) layers, 2.3 Å apart.", "This is the lowest state found from 18 collinear starts. The list's distances and energies, per V, are from rougher runs with fewer k-points, on one structure close to the final one. With the two compared states relaxed and with the full k-points, this state lies 145 meV per V below parallel spins. The list leaves out further states, from +4.1 up. In the list, the states at −195, −12.0 and 0 are metals.", "Calculated moments can open a gap as narrow as this crystal's in one that is really a metal, as r²SCAN's do in TaSe₂, though a real gap may also be wider."]}}